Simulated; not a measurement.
{"formula": "NiMoO(PO4)2", "space_group": "Pnma", "property": "Bader charges", "method": {"name": "r²SCAN+U (U = 2.4 eV on Ni and 2.7 eV on Mo), with Bader's analysis of the density", "program": "our DFT code", "known_error": "In our tests on over 100 crystals, our DFT code's and VASP's mean charges of an element differed by 0.01 e in the median, and by about 0.3 e at most, in perchlorates, where our DFT code's match a calculation with all the electrons."}, "notes": ["Sites are numbered by element in the order of the structure's list, and are given only where an element's atoms differ by 0.05 e or more.", "A Bader charge is not an oxidation state: in a salt it's usually smaller, and in an alloy it also counts how the atoms share the space.", "Our own script averages the atoms' charges, and gives any maximum of the density on a bond between two like atoms of a non-metal or metalloid to those atoms.", "The remaining notes are on the crystal's structure and ground state.", "In our tests on oxides of divalent Mn or Ni, the gap in r²SCAN with a U was mostly too narrow, by up to 1.8 eV.", "r²SCAN+U can choose the wrong magnetic order, or give one to a crystal that really has none."], "caution": "The crystal's structure or ground state is in some doubt; see the notes after the results.", "values": {"mean_charges_e": {"Ni": 1.44, "Mo": 2.96, "P": 3.88, "O": -1.35}, "charges_of_unlike_sites_e": {"P1": 3.85, "P2": 3.92, "O1": -1.43, "O2": -0.93, "O3": -1.3, "O4": -1.27, "O5": -1.49, "O6": -1.39, "O7": -1.48}, "mean_basin_volumes_Å3": {"Ni": 9.0, "Mo": 8.7, "P": 2.8, "O": 15.9}}, "structure": {"cell": {"a": 13.839, "b": 6.343, "c": 7.721}, "sites": [["Ni", "4a", 0, 0, 0], ["Mo", "4c", 0.1291, 0.25, 0.3582], ["P", "4c", 0.3232, 0.25, 0.3691], ["P", "4c", 0.439, 0.25, 0.8444], ["O", "4c", 0.0255, 0.25, 0.5321], ["O", "4c", 0.0644, 0.25, 0.1632], ["O", "4c", 0.2411, 0.25, 0.5145], ["O", "4c", 0.2452, 0.25, 0.2157], ["O", "4c", 0.4692, 0.25, 0.6562], ["O", "8d", 0.1234, 0.555, 0.3824], ["O", "8d", 0.1201, 0.5486, 0.8684]], "relaxed_in": "r²SCAN+U (U = 2.4 eV on Ni and 2.7 eV on Mo)", "starting_structure": "a calculated one from the Materials Project"}, "ground_state": {"method": "r²SCAN+U", "program": "our DFT code", "energy_above_hull_meV_per_atom": 66, "magnetic_order": "ferromagnetic", "kind_of_order_is_decided_in_this_method": false}, "notes_on_the_results": {"notes": ["The basins leave out 2% of the cell, where the density is under 0.001 electrons per bohr³.", "The remaining notes are on the crystal's structure and ground state.", "The magnetic order is undecided, since the lowest states are too close to rank with confidence."]}, "run_times": {"this_property": ["Our DFT code, r²SCAN+U single point with Bader charges (52 atoms, 72 k-points, spin-polarised): 2.4 min on 16 vCPUs (AMD EPYC)."]}}